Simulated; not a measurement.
{"formula": "CsK2CeF6", "space_group": "R3", "property": "Bader charges", "method": {"name": "r²SCAN+U (U = 1 eV on Ce), with Bader's analysis of the density", "program": "our DFT code", "known_error": "In our tests on over 100 crystals, our DFT code's and VASP's mean charges of an element differed by 0.01 e in the median, and by about 0.3 e at most, in perchlorates, where our DFT code's match a calculation with all the electrons."}, "notes": ["A Bader charge is not an oxidation state: in a salt it's usually smaller, and in an alloy it also counts how the atoms share the space.", "Our own script averages the atoms' charges, and gives any maximum of the density on a bond between two like atoms of a non-metal or metalloid to those atoms.", "The remaining notes are on the crystal's structure and ground state.", "In our tests on UO₂, CeO₂ and CeF₃, the gap in r²SCAN+U was about 1 to 3 eV too narrow (against the measured gaps in Chen and Kaltsoyannis, J. Phys. Chem. C 126, 11426, 2022; Lukens et al., Chemical Science, 2023; and Itoh et al., Journal of Luminescence, 2009).", "r²SCAN+U can choose the wrong magnetic order, or give one to a crystal that really has none."], "caution": "The crystal's structure or ground state is in some doubt; see the notes after the results.", "structure": {"cell": {"a": 6.697, "c": 17.315}, "sites": [["Cs", "3a", 0, 0, 0], ["K", "3a", 0, 0, 0.2175], ["K", "3a", 0, 0, 0.7292], ["Ce", "3a", 0, 0, 0.5177], ["F", "9b", 0.0347, 0.6877, 0.1252], ["F", "9b", 0.0979, 0.3948, 0.2738]], "relaxed_in": "r²SCAN+U (U = 1 eV on Ce)", "starting_structure": "a calculated one from the Alexandria database"}, "values": {"mean_charges_e": {"Cs": 0.92, "K": 0.89, "Ce": 2.29, "F": -0.83}, "mean_basin_volumes_Å3": {"Cs": 37.9, "K": 20.2, "Ce": 19.3, "F": 19.2}}, "ground_state": {"method": "r²SCAN+U", "program": "our DFT code", "energy_above_hull_meV_per_atom": 46, "magnetic_order": "ferromagnetic", "kind_of_order_is_decided_in_this_method": false}, "notes_on_the_results": {"notes": ["The basins leave out 5% of the cell, where the density is under 0.001 electrons per bohr³.", "The remaining notes are on the crystal's structure and ground state.", "The magnetic order is undecided, since the lowest states are too close to rank with confidence."]}, "run_times": {"this_property": ["Our DFT code, r²SCAN+U single point with Bader charges (10 atoms, 6×6×6 k-mesh, spin-polarised): 28 s on 16 vCPUs (Intel Xeon)."]}}